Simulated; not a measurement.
{"formula": "MnB2O4", "space_group": "P2_1/c", "property": "dielectric response", "method": {"name": "r²SCAN+U (U = 1.7 eV on Mn) finite displacements for the vibrations and the Born charges, by forces and Berry phases, and HSE06 perturbation theory for the electronic permittivity, at 0 K, in its magnetic order", "program": "dft", "known_error": "In our tests of this method on magnetic insulators in which HSE06 gave a value, most of them with a U, the electronic permittivity was typically 5% from the measured one (12 crystals, whose mean errors reached 10%), and the static one typically 7% (15, many measured at room temperature, whose mean errors reached 21%)."}, "notes": ["Perturbation theory here doesn't take r²SCAN with spin, so the electronic permittivity is HSE06's, on the same structure.", "The indices and the reflectance, at normal incidence, hold well below the gap and above the vibrations, and the polarisability is by Clausius and Mossotti's relation. A single permittivity is a mean over directions, and the single index and the reflectance follow from the mean electronic permittivity. The principal indices are listed lowest first, and the birefringence is their spread.", "Tensors have x along a and y in the plane of a and b, and a Born tensor is that of the atom at its site's listed position, with a row for each direction of the field. An element's sites are numbered in the structure's order.", "The listed frequencies are harmonic, at Γ and transverse, with each degenerate set given once. Stability away from Γ wasn't calculated.", "The remaining notes are on the crystal's structure and ground state.", "In our tests on oxides of divalent Mn or Ni, the gap in r²SCAN with a U was mostly too narrow, by up to 1.8 eV.", "r²SCAN+U can choose the wrong magnetic order, or give one to a crystal that really has none."], "values": {"static_permittivity": 11.3, "electronic_permittivity": 3.22, "ionic_permittivity": 8.11, "refractive_index": 1.79, "principal_refractive_indices": [1.784, 1.79, 1.808], "birefringence": 0.024, "reflectance_below_the_gap": 0.081, "electronic_polarisability_Å3_per_formula_unit": 5.92, "static_permittivity_tensor": [[12.9, 0, -2.5], [0, 10.9, 0], [-2.5, 0, 10.2]], "electronic_permittivity_tensor": [[3.2, 0, 0.04], [0, 3.21, 0], [0.04, 0, 3.25]], "born_charges_e": [{"site": "Mn1", "mean": 2.51, "tensor": [[2.54, 0.01, 0.13], [0, 2.46, 0.09], [0.1, 0.06, 2.52]]}, {"site": "Mn2", "mean": 2.49, "tensor": [[2.54, 0.09, 0.11], [0.02, 2.4, -0.22], [0.13, -0.23, 2.51]]}, {"site": "B1", "mean": 2.53, "tensor": [[2.44, 0.07, -0.01], [-0.13, 2.57, 0.03], [-0.01, -0.02, 2.57]]}, {"site": "B2", "mean": 2.57, "tensor": [[2.48, 0.1, -0.15], [-0.06, 2.53, 0.12], [-0.11, 0.11, 2.68]]}, {"site": "B3", "mean": 2.53, "tensor": [[2.58, -0.08, -0.01], [-0.16, 2.59, -0.01], [0.09, -0.06, 2.42]]}, {"site": "B4", "mean": 2.52, "tensor": [[2.35, 0.14, 0.16], [-0.01, 2.55, -0.1], [0.02, -0.08, 2.65]]}, {"site": "O1", "mean": -1.92, "tensor": [[-2.64, -0.03, -0.03], [-0.03, -1.71, 0.18], [0, 0.12, -1.4]]}, {"site": "O2", "mean": -1.87, "tensor": [[-1.56, 0.5, -0.21], [0.4, -2.43, -0.18], [-0.24, -0.15, -1.61]]}, {"site": "O3", "mean": -1.88, "tensor": [[-1.57, -0.5, -0.14], [-0.42, -2.43, -0.05], [-0.09, -0.12, -1.66]]}, {"site": "O4", "mean": -1.9, "tensor": [[-1.66, 0.09, 0.17], [0.11, -1.92, 0.33], [0.17, 0.32, -2.13]]}, {"site": "O5", "mean": -1.87, "tensor": [[-1.48, -0.28, 0.05], [-0.3, -1.68, 0.24], [0, 0.25, -2.46]]}, {"site": "O6", "mean": -1.89, "tensor": [[-1.66, 0.1, -0.47], [0.07, -1.88, 0.32], [-0.41, 0.41, -2.14]]}, {"site": "O7", "mean": -1.89, "tensor": [[-1.7, -0.44, 0.33], [-0.41, -1.77, 0.36], [0.27, 0.36, -2.18]]}, {"site": "O8", "mean": -1.91, "tensor": [[-2.68, -0.05, 0.08], [-0.07, -1.29, 0.06], [0.08, 0.12, -1.77]]}], "infrared_active_frequencies_cm-1": [103, 120, 122, 130, 136, 144, 174, 178, 187, 204, 206, 207, 220, 239, 240, 246, 257, 259, 271, 298, 311, 315, 351, 355, 377, 394, 410, 412, 436, 446, 463, 489, 495, 501, 517, 538, 550, 579, 585, 590, 594, 608, 630, 651, 653, 677, 692, 716, 735, 742, 757, 787, 804, 806, 816, 841, 843, 855, 869, 870, 884, 887, 890, 906, 919, 929, 961, 968, 971, 989, 1018, 1027, 1045, 1047, 1062, 1069, 1079, 1093, 1115, 1162, 1181], "permittivity_that_each_adds": [0.13, 0.51, 0.17, 1.4, 0.56, 0.04, 0.32, 0.56, 0.39, 0.15, 0.17, 0.0, 0.36, 0.08, 0.01, 0.0, 0.0, 0.07, 0.77, 0.01, 0.01, 0.0, 0.05, 0.0, 0.01, 0.01, 0.01, 0.0, 0.0, 0.0, 0.0, 0.01, 0.0, 0.0, 0.0, 0.01, 0.0, 0.01, 0.01, 0.02, 0.0, 0.0, 0.03, 0.03, 0.0, 0.1, 0.01, 0.02, 0.02, 0.12, 0.06, 0.02, 0.16, 0.01, 0.0, 0.36, 0.0, 0.02, 0.04, 0.18, 0.0, 0.01, 0.01, 0.3, 0.3, 0.08, 0.05, 0.04, 0.07, 0.07, 0.03, 0.0, 0.01, 0.02, 0.02, 0.02, 0.0, 0.0, 0.03, 0.0, 0.0], "other_optical_frequencies_cm-1": [87, 105, 106, 116, 131, 133, 147, 147, 162, 172, 191, 197, 204, 208, 218, 227, 228, 250, 251, 256, 293, 302, 304, 320, 351, 358, 378, 399, 400, 413, 438, 450, 468, 475, 493, 494, 507, 510, 518, 536, 552, 567, 589, 610, 614, 630, 656, 664, 675, 697, 703, 709, 717, 722, 754, 769, 776, 829, 836, 845, 856, 863, 873, 881, 893, 904, 919, 921, 958, 965, 969, 979, 994, 1022, 1040, 1044, 1056, 1062, 1073, 1079, 1092, 1102, 1129, 1142], "highest_polar_longitudinal_frequency_cm-1": 1212}, "structure": {"cell": {"a": 7.121, "b": 7.468, "c": 8.79, "beta": 94.13}, "sites": [["Mn", "4e", 0.0003, 0.2141, 0.3754], ["Mn", "4e", 0.4705, 0.7425, 0.6426], ["B", "4e", 0.1824, 0.0679, 0.1378], ["B", "4e", 0.2055, 0.5637, 0.3684], ["B", "4e", 0.302, 0.1005, 0.6199], ["B", "4e", 0.3119, 0.5977, 0.8838], ["O", "4e", 0.0097, 0.5044, 0.3289], ["O", "4e", 0.1685, 0.2481, 0.5813], ["O", "4e", 0.2217, 0.7481, 0.3067], ["O", "4e", 0.2315, 0.559, 0.0316], ["O", "4e", 0.2603, 0.5587, 0.5309], ["O", "4e", 0.297, 0.0618, 0.2858], ["O", "4e", 0.3226, 0.0575, 0.7835], ["O", "4e", 0.4891, 0.1568, 0.5791]], "relaxed_in": "r²SCAN+U (U = 1.7 eV on Mn)", "starting_structure": "a calculated one from the Materials Project"}, "ground_state": {"method": "r²SCAN+U", "program": "dft", "energy_above_hull_meV_per_atom": 20, "magnetic_order": "antiferromagnetic"}, "notes_on_the_results": {"notes": ["Of the 8.11 that the ions add to the mean permittivity, 1.40 comes from the vibration at 130 cm⁻¹ (kinetic energy 69% Mn and 26% O) and 0.77 from that at 271 cm⁻¹ (54% Mn and 41% O). The lowest vibration that adds 0.1 or more is at 103 cm⁻¹ (88% Mn and 10% O), and adds 0.13. The polar vibrations' mean frequency, weighted by what each adds and taken over inverse squares, is 181 cm⁻¹.", "The lowest optical vibration's kinetic energy is 73% Mn and 25% O, and the highest one's 72% B and 28% O.", "The structure's symmetry forbids piezoelectricity.", "For comparison, the crystal was relaxed again and calculated wholly in PBEsol, with a U of 3.9 eV on Mn. Its volume there is 0.1% larger. Its gap on the k-mesh is then 4.69 eV. That gives a mean electronic permittivity of 3.49 and a static one of 11.7, with the lowest vibration at 86 cm⁻¹. That relaxation, and any run in PBEsol with phonons or Berry phases, count in this record's times, but not in its values."]}, "run_times": {"this_property": ["r²SCAN+U finite-difference Γ-point phonons with their ground state (56 atoms, 24 k-points, spin-polarised): 45 min on 16 vCPUs (AMD EPYC).", "r²SCAN+U single point with Berry-phase polarisation, 85 runs (56 atoms, 36 k-points, spin-polarised): 23 to 57 s each on 16 vCPUs (AMD EPYC), summing to 56 min.", "HSE06 single point (56 atoms, 8 k-points, spin-polarised): 64 s on 16 vCPUs (AMD EPYC).", "HSE06 DFPT permittivity and Born charges with their ground state (56 atoms, 8 k-points, further k-points of its own for the field's response, spin-polarised): 9.0 min on 32 vCPUs (AMD EPYC).", "PBEsol+U single point (56 atoms, 24 k-points, spin-polarised): 34 s on 4 vCPUs (AMD EPYC 9R45).", "PBEsol+U single point (56 atoms, 90 k-points, spin-polarised): 4 s on one H100 GPU.", "PBEsol+U relaxation (56 atoms, 24 k-points, spin-polarised, 7 steps): 38 s on 16 vCPUs (AMD EPYC).", "PBEsol+U single point with band energies, 2 runs (56 atoms, 90 k-points, spin-polarised): 53 s (bands at 30 k-points) and 1.8 min (bands at 107 k-points) on 16 vCPUs (AMD EPYC).", "PBEsol+U DFPT Γ-point phonons, permittivity and Born charges with their ground state (56 atoms, 24 k-points, further k-points of its own for the field's response, spin-polarised): 7.7 min on 16 vCPUs (AMD EPYC).", "Together these used 35 vCPU-hours and 4 s of an H100."]}}